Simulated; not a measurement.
{"fragment": "CH2CHCH", "formula": "C3H4", "face": "PtSi(011)", "about": "Part of a network of reactions for the thermal atomic layer deposition of PtSi on itself. The slab was cut from the crystal at rev-vdW-DF2's lattice (a = 5.657, b = 3.626, c = 5.967 Å), and is 8.2 Å thick, with its lowest 50% of atoms held and Si outermost. In rev-vdW-DF2 it had the lowest surface energy of 37 endings of 9 low-index faces that aren't polar, each in its smallest cell, at chemical potentials midway between those of the film's equilibria with its two neighbouring solids. In rev-vdW-DF2's tests of this slab with Cl, CO and an adatom, a finer k-mesh than the energies' moved an energy of adsorption by up to 0.02 eV (1.4%), and more held layers by 0.11 eV (9.7%), where the percentages are of those energies' mean size.", "method": "Plane-wave PAW DFT. rev-vdW-DF2 made the structures and vibrations, from starts that learned potentials proposed, and r²SCAN+rVV10, optB88-vdW and RPBE are single points on those structures. optB88-vdW is close kin to rev-vdW-DF2, so their agreement shows little, and RPBE has no dispersion, so it binds large fragments too weakly. A star marks what is adsorbed. Each fragment is alone in its cell on a clean face, where a film that grows is crowded and rough. Energies are electronic, with no zero-point energy unless they say so. The slab is Pt48Si48, with its lowest 48 atoms held, in a cell of 1.58 nm² by 25 Å, with a dipole correction. Its k-mesh is 2×2 shifted for structures and 2×2 shifted for energies, which are extrapolated from a Gaussian smearing of 0.2 eV. Each energy had a search for lower electronic states. rev-vdW-DF2's also tested for a magnet, and the other methods have spin only where it found one. Free molecules and solids were relaxed in rev-vdW-DF2 too, in cells and meshes of their own, and each method has one cutoff for them and the slab. Atoms count as bonded within 1.22 times the sum of their covalent radii plus 0.1 Å, and hollows of different stacking aren't told apart. Wavenumbers are with the slab held still, so by the reduced mass the stretch of a bond to one of its atoms is too low, by up to about half where that atom is much the lighter.", "search": "The learned potential PET-MAD relaxed 112 starts, which were made by docking it at random sites. It then tried 64 changes to the lowest. Another learned potential relaxed 144 more starts. DFT relaxed 2 of the proposed structures.", "known_errors": ["Against 9 binding energies of H, O and small molecules on Ru, Rh and Ir, derived from measurements, the mean absolute error was 0.33 eV (29% of the mean size) in rev-vdW-DF2, 0.49 (43%) in r²SCAN+rVV10, 0.33 (29%) in optB88-vdW and 0.29 (25%) in RPBE. In rev-vdW-DF2, all of them were too strong. RPBE's error is mostly that of NH₃ and two alkanes, which it binds too weakly or not at all. In rev-vdW-DF2, 7 differences between them of over 0.2 eV (0.61 on average) were 25% off, and 100% had the right sign. So rev-vdW-DF2 missed our pass mark (0.2 eV and 25%, with differences under 50% off and 85% right in sign). Trends between faces are barely tested. No measured case had a halogen, a precursor or a large ligand, or was on Mo or a compound.", "A random 75 early fragments were searched again, about three times as hard and from another seed. In rev-vdW-DF2 that found a state over 0.1 eV lower (3% of a mean formation energy) in 6 of them, by at most 0.8 eV. The larger ones among them had had about 50 to 65 starts on PET-MAD, where later ones have 112."], "first_starts_that_became_something_else_on_PET-MAD": {"cyclo[CH2CHCH]*": 2}, "formation_energy_eV": {"reaction": "3 CH4(g) → CH2CHCH* + 4 H2(g)", "rev-vdW-DF2": 2.0, "r²SCAN+rVV10": 2.07, "optB88-vdW": 1.95, "RPBE": 2.74, "range": "0.79 eV, 36% of their mean size (0.12 eV without RPBE)", "signs": "agree"}, "in_rev-vdW-DF2": {"bonded": "C to 1 Si (×2)", "bonds_to_the_slab_Å": {"C1–Si(s)": [1.86], "C5–Si(s)": [1.91]}, "own_bonds_Å": {"C1–H2": 1.1, "C1–C3": 1.36, "C3–H4": 1.1, "C3–C5": 1.51, "C5–H6": 1.11, "C5–H7": 1.1}, "bader_charge_e": -1.25, "bader_charges_e": {"C1": -0.74, "H2": 0.04, "C3": -0.01, "H4": 0.03, "C5": -0.65, "H6": 0.05, "H7": 0.03}, "work_function_eV": {"clean": 5.07, "with_it": 4.7}, "largest_move_of_a_slab_atom_Å": 0.14, "poses_and_their_eV_above_it_on_the_structures_mesh": [["C to 1 Si (×2)", 0.0], ["C to 1 Si (×2)", 0.62]], "structure_Å": "C1 0.00 0.00 1.74; H2 0.83 0.31 2.38; C3 -0.95 -0.77 2.32; H4 -0.78 -1.01 3.38; C5 -2.23 -1.37 1.79; H6 -3.06 -0.64 1.90; H7 -2.51 -2.24 2.42; Si(s) 0.06 0.55 -0.04; Si(s) -2.26 -1.89 -0.04"}, "run_times": ["a search for a fragment's poses with the learned potential PET-MAD (103 atoms): 690 s on 16 vCPUs (AMD EPYC).", "relaxations with a learned potential, and not DFT (103 atoms): 20 s on one shared H100.", "rev-vdW-DF2 relaxation of a slab, 3 runs (96 to 103 atoms): 43 to 271 s each on 16 vCPUs (AMD EPYC, Intel Xeon).", "rev-vdW-DF2 single point on a slab, with a search for lower electronic states, 3 runs (96 to 103 atoms): 25 to 295 s each on 16 vCPUs (AMD EPYC).", "r²SCAN+rVV10 single point on a slab, with a search for lower electronic states, 2 runs (96 to 103 atoms): 137 to 138 s each on 16 vCPUs (AMD EPYC).", "optB88-vdW single point on a slab, with a search for lower electronic states, 2 runs (96 to 103 atoms): 42 to 91 s each on 16 vCPUs (AMD EPYC).", "RPBE single point on a slab, with a search for lower electronic states, 2 runs (96 to 103 atoms): 25 to 49 s each on 16 vCPUs (AMD EPYC).", "rev-vdW-DF2 force constants of an adsorbate by finite differences in the DFT code, 2 runs (103 atoms): 475 to 479 s each on 16 vCPUs (AMD EPYC)."]}